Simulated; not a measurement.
{"fragment": "CH3CH(CH3)NCH2", "formula": "C4H9N", "face": "NiSi(010)", "about": "Part of a network of reactions for the thermal atomic layer deposition of NiSi on itself. The slab was cut from the crystal at rev-vdW-DF2's lattice (a = 5.156, b = 3.364, c = 5.600 Å), and is 6.7 Å thick, with its lowest 40% of atoms held and Ni and Si outermost. In rev-vdW-DF2 its surface energy is 16% above that of the lowest face that was tried, (111), at chemical potentials midway between those of the film's equilibria with its two neighbouring solids. In rev-vdW-DF2's tests of this slab with Cl, CO and an adatom, a finer k-mesh than the energies' moved an energy of adsorption by up to 0.01 eV (0.9%), a wider cell (where the site was the same) by 0.05 eV (3.9%), and more held layers by 0.03 eV (2.3%), where the percentages are of those energies' mean size. Large adsorbates in the wide cell also shift the top atoms sideways, by up to 0.5 Å, which those tests don't cover. ", "method": "Plane-wave PAW DFT. rev-vdW-DF2 made the structures and vibrations, from starts that learned potentials proposed, and r²SCAN+rVV10, optB88-vdW and RPBE are single points on those structures. optB88-vdW is close kin to rev-vdW-DF2, so their agreement shows little, and RPBE has no dispersion, so it binds large fragments too weakly. A star marks what is adsorbed. Each fragment is alone in its cell on a clean face, where a film that grows is crowded and rough. Energies are electronic, with no zero-point energy unless they say so. The slab is Ni40Si40, with its lowest 32 atoms held, in a cell of 1.16 nm² by 25 Å, with a dipole correction. Its k-mesh is 2×2 shifted for structures and 3×3 shifted for energies, which are extrapolated from a Gaussian smearing of 0.2 eV. Each energy had a search for lower electronic states. rev-vdW-DF2's also tested for a magnet, and the other methods have spin only where it found one. Free molecules and solids were relaxed in rev-vdW-DF2 too, in cells and meshes of their own, and each method has one cutoff for them and the slab. Atoms count as bonded within 1.22 times the sum of their covalent radii plus 0.1 Å, and hollows of different stacking aren't told apart. Wavenumbers are with the slab held still, so by the reduced mass the stretch of a bond to one of its atoms is too low, by up to about half where that atom is much the lighter.", "search": "The learned potential PET-MAD relaxed 112 starts, which were made by docking it at random sites. It then tried 96 changes to the lowest. Another learned potential relaxed 144 more starts. DFT relaxed 5 of the proposed structures.", "known_errors": ["Against 9 binding energies of H, O and small molecules on Ru, Rh and Ir, derived from measurements, the mean absolute error was 0.33 eV (29% of the mean size) in rev-vdW-DF2, 0.49 (43%) in r²SCAN+rVV10, 0.33 (29%) in optB88-vdW and 0.29 (25%) in RPBE. In rev-vdW-DF2, all of them were too strong. RPBE's error is mostly that of NH₃ and two alkanes, which it binds too weakly or not at all. In rev-vdW-DF2, 7 differences between them of over 0.2 eV (0.61 on average) were 25% off, and 100% had the right sign. So rev-vdW-DF2 missed our pass mark (0.2 eV and 25%, with differences under 50% off and 85% right in sign). Trends between faces are barely tested. No measured case had a halogen, a precursor or a large ligand, or was on Mo or a compound.", "A random 75 early fragments were searched again, about three times as hard and from another seed. In rev-vdW-DF2 that found a state over 0.1 eV lower (3% of a mean formation energy) in 6 of them, by at most 0.8 eV. The larger ones among them had had about 50 to 65 starts on PET-MAD, where later ones have 112."], "first_starts_that_became_something_else_on_PET-MAD": {"CH3CH(CH3)NCH* + H*": 3, "CH3C(CH3)NCH2* + H*": 1}, "adsorption_energy_eV": {"reaction": "CH3CH(CH3)NCH2(g) → CH3CH(CH3)NCH2*", "rev-vdW-DF2": -2.52, "r²SCAN+rVV10": -2.91, "optB88-vdW": -2.53, "RPBE": -1.35, "range": "1.56 eV, 67% of their mean size (0.39 eV without RPBE)", "signs": "agree"}, "formation_energy_eV": {"reaction": "4 CH4(g) + NH3(g) → CH3CH(CH3)NCH2* + 5 H2(g)", "rev-vdW-DF2": 1.65, "r²SCAN+rVV10": 1.8, "optB88-vdW": 1.59, "RPBE": 3.4, "range": "1.81 eV, 86% of their mean size (0.21 eV without RPBE)", "signs": "agree"}, "desorption": {"about": "Whole, by detailed balance with an ideal gas, assuming that every collision sticks with no barrier, on 15 sites a nm². It may react sooner. The adsorbate's atoms vibrate harmonically on a rigid slab, with imaginary modes and those under 50 cm⁻¹ raised to that, which understates the entropy of what is loosely bound.", "°C": [200, 300, 400], "rev-vdW-DF2_zero_point_change_on_adsorbing_eV": 0.06, "free_energy_of_adsorption_at_10_Pa_eV": {"rev-vdW-DF2": [-1.1, -0.81, -0.53], "r²SCAN+rVV10": [-1.49, -1.21, -0.92], "optB88-vdW": [-1.11, -0.82, -0.54], "RPBE": [0.07, 0.36, 0.64]}, "log10_rate_constant_per_s": {"rev-vdW-DF2": [-7.7, -3.2, -0.1], "r²SCAN+rVV10": [-11.9, -6.7, -3.0], "optB88-vdW": [-7.8, -3.3, -0.2], "RPBE": [4.8, 7.1, 8.7], "range": [16.7, 13.8, 11.7], "range_without_RPBE": [4.2, 3.5, 2.9]}}, "in_rev-vdW-DF2": {"bonded": "C to 1 Si; N to 1 Ni and 1 Si", "bonds_to_the_slab_Å": {"C1–Si(s)": [1.93], "N4–Si(s)": [1.8], "N4–Ni(s)": [2.21]}, "own_bonds_Å": {"C1–N4": 1.47, "N4–C5": 1.5, "C5–C7": 1.53, "C5–C11": 1.52}, "bader_charge_e": -1.26, "bader_charges_e": {"C1": -0.33, "N4": -1.33, "C5": 0.31, "C7": 0.02, "C11": 0.02}, "work_function_eV": {"clean": 5.01, "with_it": 4.35}, "d_band_centre_of_the_bonded_atoms_when_clean_eV": -1.77, "largest_move_of_a_slab_atom_Å": 0.14, "wavenumbers_cm-1": "54 69 104 135 197 223 239 247 341 400 473 523 651 718 821 900 924 928 990 1108 1117 1150 1165 1197 1300 1332 1347 1367 1400 1426 1436 1444 1452 2873 2896 2932 2939 2943 3001 3006 3012 3016", "poses_and_their_eV_above_it_on_the_structures_mesh": [["C to 1 Si; N to 1 Ni and 1 Si", 0.0], ["C to 1 Si; N to 1 Ni and 1 Si", 0.05], ["C to 1 Si; N to 1 Ni and 1 Si", 0.09], ["C to 1 Si; N to 1 Ni and 1 Si", 0.11], ["C to 1 Si; N to 1 Si", 0.25]], "structure_Å": "C1 0.00 0.00 1.65; H2 0.78 -0.47 2.27; H3 -0.35 0.91 2.17; N4 -1.13 -0.92 1.44; C5 -1.75 -1.47 2.68; H6 -2.59 -2.09 2.31; C7 -0.79 -2.38 3.44; H8 -0.39 -3.17 2.78; H9 -1.32 -2.87 4.27; H10 0.05 -1.82 3.88; C11 -2.33 -0.36 3.56; H12 -1.54 0.25 4.02; H13 -2.93 -0.81 4.37; H14 -2.99 0.29 2.97; Si(s) 0.89 0.57 0.03; Si(s) -1.20 -1.92 -0.06; Ni(s) -2.67 -0.21 0.01"}, "run_times": ["a search for a fragment's poses with the learned potential PET-MAD (94 atoms): 523 s on 16 vCPUs (AMD EPYC).", "relaxations with a learned potential, and not DFT (94 atoms): 35 s on one shared H100.", "rev-vdW-DF2 relaxation of a slab, 6 runs (80 to 94 atoms): 40 to 283 s each on 16 vCPUs (AMD EPYC, Intel Xeon).", "rev-vdW-DF2 single point on a slab, with a search for lower electronic states, 3 runs (80 to 94 atoms): 38 to 545 s each on 16 vCPUs (AMD EPYC, Intel Xeon).", "r²SCAN+rVV10 single point on a slab, with a search for lower electronic states, 2 runs (80 to 94 atoms): 435 to 477 s each on 16 vCPUs (Intel Xeon).", "optB88-vdW single point on a slab, with a search for lower electronic states, 2 runs (80 to 94 atoms): 35 to 52 s each on 16 vCPUs (AMD EPYC).", "RPBE single point on a slab, with a search for lower electronic states, 2 runs (80 to 94 atoms): 28 to 44 s each on 16 vCPUs (AMD EPYC).", "rev-vdW-DF2 force constants of an adsorbate by finite differences in the DFT code, 3 runs (94 atoms): 507 to 880 s each on 16 vCPUs (Intel Xeon)."]}